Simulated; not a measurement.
{"series": "Capture at the levels of C_N–C_Si in β-Si₃N₄", "what_changes": "the charge", "about": "These values are gathered from the members' own records, and the series may have further members that aren't given here. A pair of members is compared in the methods that have both. The methods disagree on it if two put it in opposite orders, each by more than any stated margin, and it's otherwise too close to tell if one is within that margin. Signs are counted likewise. A percentage is null where the mean size is within the margin. Agreement between methods doesn't show that they're right.", "quantities": [{"quantity": "the level above the valence band, in eV", "methods_and_checks": ["DFT, in supercells of 120 to 224 sites, with the screened hybrid HSE06, r²SCAN with 1/ε∞ of exact exchange (DD-r²SCAN), the middle-range hybrid HISS and plain r²SCAN. Each has its own band edges and its own curves, along the line between the two charges' minima. A small v is a vacancy. HSE06's levels passed their lab check, missing 55 measured ones, mostly in Si, Ge and GaN, by 0.13 eV on average (10% of the gap), while HISS's and r²SCAN's failed it. HSE06's differences within a host missed by 0.14 eV, nearly their own mean size, its only three in oxides were about 0.4 eV too shallow, and no gate oxide or silicon nitride was checked."], "members": [{"member": "(+1/0)", "note": "It lies on site 1 of N's 2 kinds (3 Si at a mean 1.73 Å in the crystal). Its own record has further notes.", "HSE06": 0.88, "DD-r²SCAN": 1.13, "HISS": 1.15, "r²SCAN": 0.1}, {"member": "(-1/-2)", "note": "It lies on site 2 of N's 2 kinds (3 Si at a mean 1.74 Å in the crystal). -2 is never the stable charge. Its own record has further notes.", "HSE06": 4.8, "DD-r²SCAN": 5.16, "HISS": 5.22, "r²SCAN": 4.04}, {"member": "(-2/-3)", "note": "It lies on site 2 of N's 2 kinds (3 Si at a mean 1.74 Å in the crystal). -2 is never the stable charge. Its own record has further notes. In C_N–C_Si(-3), C has left its site.", "HSE06": 4.57, "DD-r²SCAN": 5.21, "HISS": 5.24, "r²SCAN": 3.94}], "agreement": {"margin": 0.03, "all methods": {"on_each_member's_sign": {"disagree": 0}}, "DD-r²SCAN against HSE06": {"on_each_member's_sign": {"disagree": 0}, "mean_difference": 0.417, "mean_absolute_difference_as_percent_of_the_mean_size": 12.2, "mean_absolute_difference_in_changes_between_members_as_percent_of_their_mean_size": 9.9}, "HISS against HSE06": {"on_each_member's_sign": {"disagree": 0}, "on_each_pair's_order": {"disagree": 0}, "mean_difference": 0.453, "mean_absolute_difference_as_percent_of_the_mean_size": 13.3, "mean_absolute_difference_in_changes_between_members_as_percent_of_their_mean_size": 10.2}, "r²SCAN against HSE06": {"on_each_member's_sign": {"disagree": 0}, "on_each_pair's_order": {"disagree": 0}, "mean_difference": -0.723, "mean_absolute_difference_as_percent_of_the_mean_size": 21.2, "mean_absolute_difference_in_changes_between_members_as_percent_of_their_mean_size": 3.8}}}, {"quantity": "the mean of the two charges' relaxation energies, in eV", "methods_and_checks": ["DFT, in supercells of 120 to 224 sites, with the screened hybrid HSE06, r²SCAN with 1/ε∞ of exact exchange (DD-r²SCAN), the middle-range hybrid HISS and plain r²SCAN. Each has its own band edges and its own curves, along the line between the two charges' minima. A small v is a vacancy. These missed their lab check: 20 in HSE06, mostly in GaN, were too large by 0.17 eV on average (53% of their mean), as an offset and not a factor, though changes within a host were good to 28%."], "members": [{"member": "(+1/0)", "note": "It lies on site 1 of N's 2 kinds (3 Si at a mean 1.73 Å in the crystal). Its own record has further notes.", "HSE06": 2.28, "DD-r²SCAN": 2.32, "HISS": 2.55, "r²SCAN": 1.88}, {"member": "(-1/-2)", "note": "It lies on site 2 of N's 2 kinds (3 Si at a mean 1.74 Å in the crystal). -2 is never the stable charge. Its own record has further notes. HSE06's, DD-r²SCAN's, HISS's and r²SCAN's rest on an extended curve.", "DD-r²SCAN": 1.67, "HISS": 1.77, "r²SCAN": 1.37}, {"member": "(-2/-3)", "note": "It lies on site 2 of N's 2 kinds (3 Si at a mean 1.74 Å in the crystal). -2 is never the stable charge. Its own record has further notes. In C_N–C_Si(-3), C has left its site.", "HSE06": 2.34, "DD-r²SCAN": 2.55, "HISS": 2.64, "r²SCAN": 2.23}]}, {"quantity": "the classical barrier to capturing an electron, in eV, where the level is in the gap and the curves give one under 2.5", "methods_and_checks": ["DFT, in supercells of 120 to 224 sites, with the screened hybrid HSE06, r²SCAN with 1/ε∞ of exact exchange (DD-r²SCAN), the middle-range hybrid HISS and plain r²SCAN. Each has its own band edges and its own curves, along the line between the two charges' minima. A small v is a vacancy. These missed their lab check: half of 16 in HSE06 were 0.12 to 2.3 eV where the measured activation energy is under 0.09, so a high one doesn't show that the real capture is slow."], "members": [{"member": "(+1/0)", "note": "It lies on site 1 of N's 2 kinds (3 Si at a mean 1.73 Å in the crystal). Its own record has further notes. HSE06's, DD-r²SCAN's, HISS's and r²SCAN's rest on an extended curve."}, {"member": "(-1/-2)", "note": "It lies on site 2 of N's 2 kinds (3 Si at a mean 1.74 Å in the crystal). -2 is never the stable charge. Its own record has further notes. HSE06's and DD-r²SCAN's rest on an extended curve.", "DD-r²SCAN": 0.07}, {"member": "(-2/-3)", "note": "It lies on site 2 of N's 2 kinds (3 Si at a mean 1.74 Å in the crystal). -2 is never the stable charge. Its own record has further notes. In C_N–C_Si(-3), C has left its site. HSE06's and r²SCAN's rest on an extended curve."}]}, {"quantity": "the classical barrier to capturing a hole, in eV, where the level is in the gap and the curves give one under 2.5", "methods_and_checks": ["DFT, in supercells of 120 to 224 sites, with the screened hybrid HSE06, r²SCAN with 1/ε∞ of exact exchange (DD-r²SCAN), the middle-range hybrid HISS and plain r²SCAN. Each has its own band edges and its own curves, along the line between the two charges' minima. A small v is a vacancy. These missed their lab check: half of 16 in HSE06 were 0.12 to 2.3 eV where the measured activation energy is under 0.09, so a high one doesn't show that the real capture is slow."], "members": [{"member": "(+1/0)", "note": "It lies on site 1 of N's 2 kinds (3 Si at a mean 1.73 Å in the crystal). Its own record has further notes.", "HSE06": 0.0, "DD-r²SCAN": 0.08, "HISS": 0.03}, {"member": "(-1/-2)", "note": "It lies on site 2 of N's 2 kinds (3 Si at a mean 1.74 Å in the crystal). -2 is never the stable charge. Its own record has further notes. HSE06's is over 2.5."}, {"member": "(-2/-3)", "note": "It lies on site 2 of N's 2 kinds (3 Si at a mean 1.74 Å in the crystal). -2 is never the stable charge. Its own record has further notes. In C_N–C_Si(-3), C has left its site. HSE06's and r²SCAN's rest on an extended curve."}]}]}